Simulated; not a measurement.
{"formula": "NiRhPd4", "space_group": "C2/m", "property": "magnetic ground state among collinear orders", "method": {"name": "r²SCAN", "program": "dft", "known_error": "On metals of V to Ni other than oxides and halides in our tests, it told rightly whether a magnet has a net moment or is an antiferromagnet in 82 of 96, made strong magnets' net moments 14% too large on average, and gave moments to 13 of 22 that have no magnetic order. Its competing phases and elements may have used any of our builds. Put on one zero, their energies agreed within 0.13 meV per atom in nine of ten, but about one magnetic run in fifty ended in another state."}, "notes": ["The moments are spins alone, and a site's is that within a sphere whose radius is about 0.4 of its atom's shortest bond.", "A label such as Pd1 counts that element's sites, in the structure's order.", "Moments that are too large can reverse the polarisation's sign, as they do in iron.", "In our tests r²SCAN made most magnetic metals' net moments too large, a few by over half. A weak moment can be several times too large, and even a large one may not be real."], "caution": "Some of these results are doubtful; see the notes after them.", "values": {"magnetic_order": "ferromagnetic", "kind_of_order_is_decided_in_this_method": true, "net_moment_μB_per_formula_unit": 3.53, "magnetisation_T": 0.48, "site_moments_μB": {"Ni": 1.21, "Rh": 1.04, "Pd1": 0.34, "Pd2": 0.38}, "spin_polarisation_at_fermi_level_percent": -49, "list_of_orders": [{"order": "parallel spins", "energy_meV_per_magnetic_atom": 0}, {"order": "spins opposed in none of the Ni–Rh pairs at 2.72 Å, none of the Ni–Ni pairs at 2.73 Å, none at 4.71 Å and all of the Ni–Rh pairs at 6.65 Å", "energy_meV_per_magnetic_atom": 13.5}, {"order": "spins opposed in 1/4 of the Ni–Rh pairs at 2.72 Å, half of the Ni–Ni pairs at 2.73 Å, half at 4.71 Å and none of the Ni–Rh pairs at 6.65 Å (0.6 μB on Rh)", "energy_meV_per_magnetic_atom": 69}]}, "structure": {"cell": {"a": 14.15, "b": 2.728, "c": 4.714, "beta": 109.96}, "sites": [["Ni", "2a", 0, 0, 0], ["Rh", "2d", 0, 0.5, 0.5], ["Pd", "4i", 0.1642, 0, 0.8273], ["Pd", "4i", 0.3396, 0, 0.6803]], "relaxed_in": "r²SCAN", "starting_structure": "a calculated one from the Alexandria database"}, "ground_state": {"method": "r²SCAN", "program": "dft", "energy_above_hull_meV_per_atom": 50}, "notes_on_the_results": {"notes": ["By their coarse meshes of k-points, the list's energies can be several meV off.", "The polarisation is averaged over about 0.1 eV, and is negative since it favours the minority spin.", "This is the lowest state found from 14 collinear starts. The list's distances and energies, per Ni or Rh atom, are from rougher runs with fewer k-points, on the structure relaxed from parallel spins. With the two compared states relaxed and with the full k-points, the best other state lies 6.1 meV per Ni or Rh atom higher. The list leaves out further states, from +70 up.", "The ground state leaves out spin–orbit coupling, which is strong on Rh, and can change or remove the moments, and with them the order and any gap."]}}